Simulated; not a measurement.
{"formula": "Ba2CuMn2F14", "space_group": "C2/c", "property": "effective masses", "method": {"name": "r²SCAN+U without spin–orbit coupling or phonons, as the bare bands' conductivity masses, averaged over each edge's carriers at 300 K", "program": "The DFT code and BoltzTraP2 26.3.1"}, "notes": ["A carrier's mass is the harmonic mean over directions.", "The distance to the next band is the least at one k-point, among the states within 0.1 eV of the edge.", "A density-of-states mass is that of one band with both spins which would hold as many carriers.", "The moments are held in their order, which a real crystal may have lost at 300 K. Another order, even of nearly the same energy, can halve or double a heavy mass.", "Values are capped at 50 mₑ. A heavier mass is only rough, and the interpolation's noise can make it far too light.", "These masses can depend strongly on the U, and with the same U two codes differed by a quarter in one of our tests. Real carriers in such a crystal may hop as small polarons, which are left out.", "Coordinates of k are in the reciprocal axes of the conventional cell.", "The remaining notes are on the crystal's structure and ground state.", "r²SCAN+U can choose the wrong magnetic order, or give one to a crystal that really has none."], "caution": "Some of these results are doubtful; see the notes after them.", "values": {"electron_mass_mₑ": 7.9, "electron_masses_by_direction_mₑ": {"along b": 3.1, "at 3° from the normal to the ab plane": 29, "at 3° from a": 42}, "electron_density_of_states_mass_mₑ": 5.6, "effective_density_of_conduction_states_at_300_K_per_cm3": 3.3e+20, "conduction_bottom_at": "zone-boundary point k = (0.5, 0.5, 0)", "distance_to_the_next_conduction_band_of_its_spin_eV": 0.0, "distance_to_the_conduction_bottom_of_the_other_spin_eV": 1.05, "hole_mass_mₑ": "over 50", "hole_masses_by_direction_mₑ": {"along b": "over 50", "along a": "over 50", "along c": "over 50"}, "hole_density_of_states_mass_mₑ": 20, "effective_density_of_valence_states_at_300_K_per_cm3": 2.2e+21, "valence_top_at": "zone-boundary point k = (0.5, 0.5, 0)", "distance_to_the_next_valence_band_of_its_spin_eV": 0.0, "distance_to_the_valence_top_of_the_other_spin_eV": 0.63}, "structure": {"cell": {"a": 13.989, "b": 5.179, "c": 14.956, "beta": 89.29}, "sites": [["Ba", "8f", 0.1701, 0.4441, 0.1267], ["Cu", "4a", 0, 0, 0], ["Mn", "8f", 0.1304, 0.4905, 0.3783], ["F", "8f", 0.0125, 0.4429, 0.8428], ["F", "8f", 0.0609, 0.0482, 0.1055], ["F", "8f", 0.0836, 0.3182, 0.4774], ["F", "8f", 0.1409, 0.2103, 0.31], ["F", "8f", 0.1326, 0.2186, 0.9486], ["F", "8f", 0.1835, 0.3222, 0.7879], ["F", "8f", 0.2502, 0.43, 0.4205]], "relaxed_in": "r²SCAN+U (U = 1.7 eV on Mn)", "starting_structure": "a calculated one from the Materials Project"}, "ground_state": {"method": "r²SCAN+U", "program": "dft", "energy_above_hull_meV_per_atom": 57, "magnetic_order": "ferrimagnetic", "kind_of_order_is_decided_in_this_method": false}, "notes_on_the_results": {"notes": ["Holes, whose edge lies at the zone-boundary point k = (0.5, 0.5, 0): 210 mₑ along b, 490 along a and 8000 along c, with a harmonic mean of 430. Their density-of-states mass, that of one band with both spins which would hold as many carriers as all their valleys do, is 19.9 mₑ. At the edge's own wavevector, the next band of its spin lies 0.01 eV lower. Among the states within 0.1 eV of the edge, that vertical distance falls to zero. The other spin's edge lies about 0.63 eV lower.", "The gap of these bands, 1.40 eV, is well under HSE06's, 3.83, but HSE06 can overstate the gaps of such compounds, so either may be the nearer.", "The remaining notes are on the crystal's structure and ground state.", "The magnetic order is undecided, since the lowest states are too close to rank with confidence.", "The crystal has moments on Cu, which has no U, and in our tests on such compounds the gap in r²SCAN+U was typically a third of HSE06's."], "on_the_method": {"known_error": "We have no test on magnets or on bands as narrow as its electrons' and holes', whose masses depend strongly on the functional and the U, and whose real carriers often hop as small polarons."}}, "run_times": {"this_property": ["r²SCAN+U single point with band energies, 6 runs (38 atoms, 80 k-points, spin-polarised): from 65 s (bands at 34 k-points) to 2.6 min (bands at 160 k-points) on 16 vCPUs (AMD EPYC), summing to 13 min.", "BoltzTraP2, band interpolation and Boltzmann transport (38 atoms, 6 bands, 140 irreducible k-points): 3 s on 4 vCPUs (Intel Xeon).", "Together these used 3.5 vCPU-hours."]}}